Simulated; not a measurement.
{"formula": "CuAlSe2", "space_group": "P4_2/m", "property": "surface energy and band edges", "of": {"face": "(1 0 0)", "termination": "half a plane of Cu, with Se at 1.38 Å beneath it as cut"}, "method": {"name": "r²SCAN+rVV10 on a slab, with HSE06 for the band edges that are marked so", "program": "dft", "known_error": "In our tests on ten faces, ionisation energies were on average 0.4 eV off in HSE06 and 0.8 in r²SCAN, and up to 1.1 and 1.7 too low (MgO), and seven faces' affinities 0.3 and 0.4 eV off on average, and up to 0.9 and 1.2; the surface energy is untested."}, "notes": ["The band edges are the crystal's own, and leave out the face's states in the gap.", "The cut leaves half of one plane on each side, and a face that ends in a whole plane can have very different values.", "The cut breaks 2.9 Cu–Se (2.26 Å) bonds per nm², for the two new faces together.", "The slab is bare and stoichiometric. A learned potential (PET-OMat) chose its cut and starting positions, from which r²SCAN+rVV10 relaxed it, with its middle held. A reconstruction may have been missed.", "The remaining notes are on the crystal's structure and ground state.", "r²SCAN+rVV10 puts Cu's and Ag's filled d levels too high, so such a compound's gap is typically 0.6 to 1.1 eV too narrow, and can close."], "caution": "Some of these results are doubtful; see the notes after them.", "values": {"surface_energy_J_per_m2": 0.32, "ionisation_energy_eV": 5.8, "electron_affinity_eV": 3.28, "ionisation_energy_hse06_eV": 6.45, "electron_affinity_hse06_eV": 3.06, "gap_at_face_eV": 2.41, "filled_surface_states_above_valence_top_eV": 0.1, "tensile_surface_stress_averaged_over_directions_N_per_m": 0.1, "outer_atoms_move_out_from_slab_middle_A": {"Cu": -1.42}}, "structure": {"cell": {"a": 5.724, "c": 6.099}, "sites": [["Cu", "2c", 0, 0.5, 0], ["Al", "2e", 0, 0, 0.25], ["Se", "4j", 0.2593, 0.2017, 0]], "relaxed_in": "r²SCAN+rVV10", "starting_structure": "a calculated one from the Open Quantum Materials Database", "slab": {"atoms": 64, "thickness_A": 22.9, "surface_cell": {"a": 6.1, "b": 11.45, "gamma": 90.0}}}, "ground_state": {"method": "r²SCAN+rVV10", "program": "dft", "energy_above_hull_meV_per_atom": 147, "magnetic_order": "none"}, "notes_on_the_results": {"notes": ["Relaxing forms new Cu–Se bonds of 2.36 Å in place of severed ones.", "It moves Cu atoms by up to 2.4 Å, so the values are of a face that has rearranged, and may no longer end as it was cut.", "The remaining notes are on the crystal's structure and ground state.", "The crystal lies 147 meV per atom above another structure of this formula, a measured one (COD 1542202) in space group I-42d."]}, "run_times": {"this_property": ["The learned potential PET-OMat, first guess at the structure, which DFT may not use (8 atoms): 8 s on 4 vCPUs (Intel Xeon).", "The learned potential PET-OMat, screening and relaxations of candidate slabs, 3 runs (at most 128 atoms): from 56 s (1 face) to 5.9 min (12 faces) on 16 vCPUs, summing to 8.7 min.", "r²SCAN+rVV10 relaxation in a fixed cell, 6 runs (cell with vacuum): from 23 s (40 atoms, 6 k-points, 5 steps) to 96 s (64 atoms, 4 k-points, 11 steps) on 16 vCPUs, summing to 4.2 min.", "r²SCAN+rVV10 single point, 7 runs (cell with vacuum): from 14 s (48 atoms, 4 k-points) to 81 s (48 atoms, 8 k-points) on 16 vCPUs, summing to 3.7 min.", "r²SCAN+rVV10 single point, 4 runs: from 15 s (8 atoms, 72 k-points) to 45 s (24 atoms, 6 k-points, cell with vacuum) on 4 vCPUs (Intel Xeon), summing to 1.9 min.", "r²SCAN+rVV10 single point with band energies, 3 runs (cell with vacuum): from 41 s (40 atoms, 12 k-points, bands at 29 k-points) to 2.6 min (64 atoms, 6 k-points, bands at 17 k-points) on 16 vCPUs (AMD EPYC), summing to 4.5 min.", "r²SCAN+rVV10 single point with band energies, 2 runs (8 atoms, bands at 1 k-point): 8 s (54 k-points) and 8 s (32 k-points) on 4 vCPUs (Intel Xeon).", "HSE06 single point with band energies (8 atoms, 54 k-points, bands at 4 k-points): 16 s on 16 vCPUs (AMD EPYC).", "HSE06 single point, 2 runs (cell with vacuum): 45 s (24 atoms, 6 k-points) and 90 s (48 atoms, 4 k-points) on 16 vCPUs (AMD EPYC).", "Together these used 6.4 vCPU-hours.", "These runs were for 3 cuts of its faces together."]}}